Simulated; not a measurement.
{"film": "amorphous In₂O₃", "defect": "one H in an oxygen vacancy", "method": "Plane-wave PAW DFT in VASP 6.6.1, with the potentials In_d, Ga_d_GW, Zn, O and H, at 450 eV, in a periodic amorphous cell of about 72 metal atoms, made self-consistent at the one k-point (¼, ¼, ¼). Each run begins with a rough one in PBEsol, which in a charged cell gives a BRMIX warning, as it starts from neutral atoms. Every run is a single point at a structure that r²SCAN relaxed in our DFT code, in a cell that a learned potential had quenched. A defect's structure is a minimum from a search about one site. It needn't be the lowest there, nor its charge the stable one. The cell has one defect for about 100 O, and a uniform background cancels any charge. Its O are matched to the perfect film's by the least movement, which also names any vacant site, and a distance from the defect is from the nearest of that site and its H. r²SCAN and LAK are meta-GGAs, and HSE06 is a screened hybrid. A shift is a core electron's binding energy, as XPS sees it, less its element's mean in the perfect cell. An initial-state shift has no hole, and is that of the depth of r²SCAN's 1s level, for the metals too. A shift with the hole comes from the cost in total energy of taking an electron from one atom's O 1s, In 3d, Ga 2p or Zn 2p shell and out of the cell, while the valence electrons relax, without spin, and the atoms and the other core electrons are held. That cost less the 1s level's depth is set against its mean over eight O, or two atoms of that metal, drawn at random from the perfect cell, and the difference is added to the initial-state shift. A defect's cell is aligned with the perfect one on the levels of the half of the atoms that lie furthest from the defect. The atoms described are any hydroxyl's O, the nearest metal to any H on metal and, where electrons are trapped, the nearby metal or pair of metals whose spheres gain most s electrons in r²SCAN. Beside an H, those must also match the metals that hold the electrons in our DFT code. If that leaves no O or no metal, the most changed one is added, which is that within 4 Å whose 1s level the defect moves most, up or down. In, Ga and Zn count as bonded to O within 2.65, 2.35 and 2.5 Å, and to H within 2.45, 2.2 and 2.25, and H to O within 1.3.", "film's_making": "The film is modelled by 7 cubic, periodic and stoichiometric cells of 180 atoms, with no surface and no hydrogen of their own. A learned potential cooled each from a melt, at 30 K/ps from 1,900 to 700 K, at no pressure. Most compositions were cooled more slowly, but those like this one then tend to crystallise. 5 more of this film's cells were dropped for beginning to crystallise. r²SCAN relaxed the cells to zero pressure, though a cube keeps a shear stress of about 1 GPa, and aged them: it put a vacancy (neutral, and +2) or a proton at each O, or a hydride beside each metal atom, relaxed, undid that and relaxed again, and kept any form that was over 0.04 eV lower with no O–O or metal–metal bond. A wider search can still find lower ones. A sputtered or ALD film isn't made so, and its structure may differ.", "known_errors": "An initial-state shift can have the wrong sign beside a defect: in our first 450 or so defects, r²SCAN's hole added 0.4 to 1.0 eV at a hydroxyl, and took 0.3 to 1.0 eV from a metal with trapped electrons, 0.2 ± 0.1 from a hydride's metal and 0.1 ± 0.2 from an O beside a vacancy. Beside a charged defect that was alone, with no free carriers, the shifts would be roughly 0.2 eV higher for each positive charge and lower for each negative one, which can be 100% of them, and that isn't added. The few drawn atoms leave the zero of the shifts with a hole unsure by about 0.04 eV, or 8% of a shift of 0.5 eV. In five defects' cells, a cutoff of 600 eV or four k-points moved r²SCAN's shifts by at most 0.01 eV, or 2% of their mean size. Between gases, such shifts were within about 5% of those of PySCF with all electrons, though each metal had only two or three gases. No larger cell was tried, and no second code has repeated a film.", "lab_check": "Against hydroxyls' measured O 1s shifts in eight crystalline hydroxides and oxyhydroxides, r²SCAN's were 14% (0.16 eV) off on average, mostly too small, which passes our bar of 25%. LAK's and HSE06's were 12% off. In amorphous InGaZnO₄, ZnGa₂O₄ and ZnAl₂O₄, seven separations of O 1s from a metal's line, less the same in that metal's own oxide, were 92% (0.23 eV) off in r²SCAN, which misses that bar, though the sources themselves scatter by 0.1 to 0.3 eV. The shifts of metal–metal bonds in GaSe and InSe had the right sign and were 33% too small, but are too few for a test. No shift at a vacancy or a hydride was checked.", "series": "XPS shifts: single H atoms in oxygen vacancies in amorphous In₂O₃", "cell": {"name": "cell 6, site 176", "atoms_with_no_defect": "In72 O108", "side_Å": 13.45, "film's_density_g/cm³": 6.77}, "charge": "+1", "hydrogen_is": "H on metal", "metals_about_the_vacant_site_in_the_perfect_film": "In4", "atoms_within_4_Å_of_the_defect_or_described_below,_by_their_numbers_in_this_cell,_xyz_in_Å": "the vacant site: 0.00 0.04 -0.26; H 179: 0.00 0.00 0.00; In 48: -0.41 -0.66 1.62; O 101: 0.70 0.57 -2.46; In 42: -0.28 2.15 -1.34; In 60: 2.03 -0.75 -1.44; In 23: -1.00 -0.86 -2.51; O 153: 0.51 -2.17 -1.84; O 149: -2.03 0.89 -2.02; O 97: 1.74 0.14 2.26; O 94: -2.69 -0.49 1.23; O 158: 1.16 2.84 -0.01; O 119: -0.28 -2.85 1.05; O 125: -1.79 2.50 0.33; O 143: -0.76 0.96 3.07; O 109: 3.34 0.47 -0.41; O 98: -2.32 -2.15 -1.33; In 54: 2.68 1.80 1.10; In 13: -3.28 1.05 -0.25; O 113: 2.72 -2.20 0.33; In 67: -0.86 -3.62 -0.87; O 106: -0.78 -1.74 3.45", "atoms": [{"line": "O 1s of atom 101", "is": "the most changed O within 4 Å", "neighbours_(and_how_many_O_each_metal_has)": "In at 2.13 Å (6 O), In at 2.17 Å (6 O), In at 2.21 Å (5 O), In at 2.31 Å (6 O)", "from_the_defect_Å": 2.37, "in_the_perfect_film": "In at 2.17 Å (5 O), In at 2.18 Å (6 O), In at 2.25 Å (6 O), In at 2.31 Å (7 O)", "moved_from_there_Å": 0.3, "initial-state_shift_in_r²SCAN_eV": 0.19, "of_which_the_change_from_the_perfect_film_eV": 0.47, "shift_with_the_hole_eV": {"r²SCAN": 0.08, "LAK": 0.07, "HSE06": 0.08}}, {"line": "In 3d of atom 48", "is": "the nearest metal to an H on metal", "neighbours": "O at 2.15, 2.20, 2.26, 2.32 and 2.38 Å; H at 1.80 Å; nearest metal In at 3.33 Å", "from_the_defect_Å": 1.8, "in_the_perfect_film": "O at 2.05, 2.17, 2.20, 2.26, 2.30 and 2.39 Å; nearest metal In at 3.33 Å", "moved_from_there_Å": 0.03, "initial-state_shift_in_r²SCAN_eV": 0.29, "of_which_the_change_from_the_perfect_film_eV": 0.28, "shift_with_the_hole_eV": {"r²SCAN": 0.1, "LAK": 0.11, "HSE06": 0.07}}], "other_atoms_within_4_Å": {"columns": "the atom (and its neighbours), its distance from the defect in Å, its initial-state shift in r²SCAN, and the change in that from the perfect film, in eV", "rows": ["In 42 (6 O, was 7 O) 2.39 -0.06 0.20", "In 60 (6 O) 2.48 0.26 0.47", "In 23 (5 O, was 6 O) 2.62 0.21 0.26", "O 153 (In4) 2.76 0.09 0.23", "O 149 (In4) 2.82 0.26 0.19", "O 97 (In4) 2.85 -0.03 -0.03", "O 94 (In4) 3.00 -0.03 0.01", "O 158 (In4) 3.04 0.08 0.16", "O 119 (In4) 3.04 0.09 0.01", "O 125 (In4) 3.10 -0.19 0.12", "O 143 (In4) 3.30 0.02 -0.06", "O 109 (In3) 3.37 -0.11 0.01", "O 98 (In4) 3.37 0.23 0.10", "In 54 (6 O) 3.41 -0.46 -0.07", "In 13 (6 O) 3.44 -0.18 0.00", "O 113 (In4) 3.52 0.07 -0.11", "In 67 (6 O) 3.81 0.16 0.09", "O 106 (In4) 3.94 -0.05 0.01"]}, "initial-state_shifts_in_r²SCAN_of_the_cell's_107_O": {"mean_change_from_the_perfect_film_of_the_13_within_4_Å_eV": 0.08, "greatest_eV": {"here": 0.81, "at_the_same_sites_in_the_perfect_film": 0.74}, "number_over_+0.8_eV": {"here": 1, "at_the_same_sites_in_the_perfect_film": 0}}, "rough_addition_to_the_shifts_beside_the_defect_if_it_were_alone,_with_no_background_or_free_carriers,_as_a_point_charge_in_the_film's_calculated_static_permittivity_eV": 0.16, "mean_seconds_for_one_hole_on_16_vCPUs,_with_the_last_two_starting_from_r²SCAN's_orbitals": {"the start in PBEsol": 266, "r²SCAN": 424, "LAK": 619, "HSE06": 2445}, "run_times": ["r²SCAN ground state, with core levels and field gradients, in VASP, 2 runs (180 atoms): 550 to 607 s each on 16 vCPUs (AMD EPYC).", "single points with a core hole in r²SCAN, then LAK, then HSE06, in VASP, 2 runs (180 atoms): 3,750 to 3,759 s each on 16 vCPUs (AMD EPYC).", "LAK ground state, with core levels and field gradients, in VASP (180 atoms): 697 s on 16 vCPUs (Intel Xeon).", "HSE06 ground state, with core levels and field gradients, in VASP (180 atoms): 3,901 s on 16 vCPUs (AMD EPYC)."]}